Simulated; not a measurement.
{"formula": "Rb2Cr2NpS6", "space_group": "C2/m", "property": "band gap", "method": {"name": "HSE06, without phonons or spin–orbit coupling", "program": "dft", "known_error": "We have no test on such magnets, and in our tests on four magnetic dioxides of actinides HSE06 missed the measured gap by 0.3 eV on average."}, "notes": ["Whether the gap is direct is judged in the zone of the magnetic cell, which is twice as large as the crystal's primitive cell and folds its bands.", "HSE06 can open a false gap in a magnetic chalcogenide, pnictide or intermetallic compound of V, Cr, Fe, Co or Ni that is really a metal, or make a real gap far too wide: in one of our tests three times the measured one.", "Spin–orbit coupling, which is left out, splits a partly filled f shell, and may change this gap markedly.", "The remaining notes are on the crystal's structure and ground state.", "A partly filled 5f shell has several states in r²SCAN, and a calculation can end in one that is up to 0.1 eV per atom above the lowest, with another gap and another ranking of the magnetic orders.", "The ground state's moments on neptunium are the spins alone, without the orbital moments that spin–orbit coupling brings. The real moments on neptunium, and their order, may be quite different, or they may vanish.", "r²SCAN puts the filled 5f levels of neptunium too high and the empty ones too low, so the real gap may be much wider than r²SCAN's.", "r²SCAN can choose the wrong magnetic order, or give one to a crystal that really has none."], "caution": "Some of these results are doubtful; see the notes after them.", "structure": {"cell": {"a": 6.343, "b": 11.131, "c": 8.068, "beta": 104.5}, "sites": [["Rb", "4g", 0, 0.1624, 0], ["Cr", "4h", 0, 0.3334, 0.5], ["Np", "2c", 0, 0, 0.5], ["S", "4i", 0.307, 0, 0.3231], ["S", "8j", 0.235, 0.1806, 0.6743]], "relaxed_in": "r²SCAN", "starting_structure": "a calculated one from the Alexandria database"}, "values": {"band_gap_eV": 2.45, "gap_type": "indirect", "least_direct_gap_eV": 2.52, "band_gap_with_spin_orbit_eV": null}, "ground_state": {"method": "r²SCAN", "program": "dft", "energy_above_hull_meV_per_atom": 0, "band_gap_eV": 1.15, "band_gap_with_spin_orbit_eV": 1.09, "magnetic_order": "antiferromagnetic"}, "notes_on_the_results": {"notes": ["HSE06's state is the lower of two that were found with the d or f orbitals filled differently, by 14 meV per atom.", "HSE06 with spin–orbit coupling isn't set up here for magnets. The change that the coupling makes in r²SCAN would leave a gap of 2.39 eV, but what it does to this partly filled shell there needn't hold in HSE06."]}, "run_times": {"this_property": ["HSE06 single point with band energies, 2 runs (22 atoms, 20 k-points, bands at 6 k-points, spin-polarised): 8.2 to 8.8 min each on 32 vCPUs (Intel Xeon).", "PBEsol+U single point, 2 runs (22 atoms, 9 k-points, spin-polarised): 22 to 65 s each on 4 vCPUs (Intel Xeon).", "PBEsol+U search for the lowest filling of the orbitals (22 atoms, 9 k-points, spin-polarised, light settings): 2.4 min on 4 vCPUs (Intel Xeon).", "Together these used 9.3 vCPU-hours."]}}